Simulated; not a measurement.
{"formula": "RhSeBr", "space_group": "C2/m", "property": "Bader charges", "method": {"name": "r²SCAN+rVV10, with Bader's analysis of the density", "program": "our DFT code", "known_error": "In our tests on over 100 crystals, our DFT code's and VASP's mean charges of an element differed by 0.01 e in the median, and by about 0.3 e at most, in perchlorates, where our DFT code's match a calculation with all the electrons."}, "notes": ["A Bader charge is not an oxidation state: in a salt it's usually smaller, and in an alloy it also counts how the atoms share the space.", "Our own script averages the atoms' charges, and gives any maximum of the density on a bond between two like atoms of a non-metal or metalloid to those atoms."], "caution": "The crystal's structure or ground state is in some doubt; see the notes after the results.", "values": {"mean_charges_e": {"Rh": 0.42, "Se": -0.06, "Br": -0.37}, "mean_basin_volumes_Å3": {"Rh": 15.6, "Se": 24.6, "Br": 27.3}}, "structure": {"cell": {"a": 13.191, "b": 3.562, "c": 6.516, "beta": 118.03}, "sites": [["Rh", "4i", 0.2484, 0, 0.2381], ["Se", "4i", 0.3576, 0, 0.0264], ["Br", "4i", 0.1234, 0, 0.4516]], "relaxed_in": "r²SCAN+rVV10", "starting_structure": "a calculated one, made by putting other elements into a structure from the Materials Project or the Crystallography Open Database and relaxing it with the learned potential PET-OMat"}, "ground_state": {"method": "r²SCAN+rVV10", "program": "our DFT code", "energy_above_hull_meV_per_atom": 0, "magnetic_order": "none"}, "notes_on_the_results": {"notes": ["The remaining notes are on the crystal's structure and ground state.", "In our tests on compounds of Rh, Ir, Pd, Pt or Au with oxygen or a halogen, so narrow a gap in r²SCAN+rVV10 was typically 45 to 65% narrower than HSE06's, which may itself be too wide."]}, "run_times": {"this_property": ["Our DFT code, r²SCAN+rVV10 single point with Bader charges (6 atoms, 288 k-points): 25 s on 4 vCPUs (Intel Xeon)."]}}